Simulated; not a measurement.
{"formula": "Sr2La4As3O2", "space_group": "I4/mmm", "property": "relaxed structure and formation energy", "method": {"name": "r²SCAN+rVV10", "program": "dft"}, "notes": ["A learned potential took the relaxation's first steps, and DFT finished it. No distortion of lower symmetry was looked for, except any that an order of spins or orbitals brings, so the crystal may be unstable against one.", "The hull is built from a list of measured and predicted phases of these elements, in the same method. Most of those were relaxed by a learned potential and then loosely by DFT, which in a few left the potential's cell as it was.", "The states at the Fermi level are averaged over about 0.1 eV.", "A label such as As1 counts that element's sites, in the structure's order.", "Our list of phases has no other structure of this formula, so none was compared."], "values": {"formation_energy_eV_per_atom": -2.081, "energy_above_hull_meV_per_atom": 48, "cohesive_energy_eV_per_atom": 5.33, "band_gap_eV": 0.0, "states_at_fermi_level_per_eV_per_atom": 0.21, "unenhanced_sommerfeld_coefficient_mJ_per_K2_per_mol_of_atoms": 0.49, "density_g_per_cm3": 5.75, "volume_Å3_per_atom": 25.94, "magnetic_order": "none", "dimensions_of_bonding": 3, "is_polar": false, "nearest_neighbours_Å": {"La–O": 2.46, "Sr–O": 2.46, "La–As": 3.11, "Sr–As": 3.18}, "neighbours": {"Sr": "1 O at 2.46 Å and 5 As (1 at 3.18 and 4 at 3.46 Å) [SrOAs₅ octahedron, angles 78 to 102°]", "La": "2 O at 2.46 Å (154° apart), 4 As (2 at 3.11 and 2 at 3.31 Å), 5 La (4 at 3.39 and 1 at 3.96 Å) and 2 Sr at 3.84 Å [LaO₂As₄ octahedron, angles 81 to 101°]", "As1": "8 La at 3.11 Å", "As2": "5 Sr (1 at 3.18 and 4 at 3.46 Å) and 4 La at 3.31 Å", "O": "4 La at 2.46 Å and 1 Sr at 2.46 Å"}, "lowest_mixture_of_other_formulas": [{"formula": "LaAs", "space_group": "Fm-3m", "share_of_atoms": 0.5, "formation_energy_eV_per_atom": -1.834, "structure_is_from": "the Materials Project"}, {"formula": "La2O3", "space_group": "P-3m1", "share_of_atoms": 0.284, "formation_energy_eV_per_atom": -3.738, "structure_is_from": "the Materials Project"}, {"formula": "Sr", "share_of_atoms": 0.136}, {"formula": "Sr4As2O", "space_group": "I4/mmm", "share_of_atoms": 0.08, "formation_energy_eV_per_atom": -1.882, "structure_is_from": "the Materials Project"}], "energy_above_that_mixture_meV_per_atom": 48}, "structure": {"cell": {"a": 4.792, "c": 24.852}, "sites": [["Sr", "4e", 0, 0, 0.2996], ["La", "8g", 0, 0.5, 0.0796], ["As", "2a", 0, 0, 0], ["As", "4e", 0, 0, 0.1717], ["O", "4e", 0, 0, 0.3986]], "relaxed_in": "r²SCAN+rVV10", "before_relaxation": {"source": "a calculated one from the Alexandria database", "space_group": "I4/mmm", "cell": {"a": 4.829, "c": 24.959}, "sites": [["Sr", "4e", 0, 0, 0.2997], ["La", "8g", 0, 0.5, 0.0795], ["As", "2a", 0, 0, 0], ["As", "4e", 0, 0, 0.1712], ["O", "4e", 0, 0, 0.3998]]}}, "notes_on_the_results": {"notes": ["Through its 5 As and 1 O, Sr shares faces with 4 La, edges with 8 Sr, and corners with 4 Sr (Sr–As–Sr 156°) and 12 La. Through its 4 As and 2 O, La shares faces with 2 Sr and 4 La, edges with 3 La, and corners with 6 Sr and 8 La (La–O/As–La 114 to 180°).", "The formation energy is relative to fcc Sr (ferromagnetic in r²SCAN+rVV10, unlike the real metal; the moments lower that metal by about 8 meV per Sr atom), double hcp La, grey As and O₂ molecules.", "No lower state came from starting with parallel spins."], "on_the_method": {"known_error": "On compounds with a large volume per atom in our tests, it missed measured formation enthalpies by 0.06 eV per atom and volumes by 1.7% on average. Its competing phases and elements may have used any of our builds. Put on one zero, their energies agreed within 0.13 meV per atom in nine of ten, but about one magnetic run in fifty ended in another state."}}, "run_times": {"relaxation_and_ground_state": ["The learned potential PET-MAD, first guess at the structure, which DFT may not use (11 atoms): 13 s on 4 vCPUs (AMD EPYC).", "r²SCAN+rVV10 single point, 5 runs (11 atoms): from 13 s (128 k-points, light settings) to 24 s (324 k-points) on 4 vCPUs (AMD EPYC), summing to 95 s.", "r²SCAN+rVV10 relaxation (11 atoms, 128 k-points, 6 steps): 15 s on 16 vCPUs (AMD EPYC).", "r²SCAN+rVV10 single point with band energies (11 atoms, 144 k-points, bands at 87 k-points): 13 s on 16 vCPUs (AMD EPYC).", "Together these used 15 vCPU-minutes."]}}